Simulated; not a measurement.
{"formula": "Cu3Si", "space_group": "Pmmm", "property": "plasma frequency and Fermi velocity", "method": {"name": "r²SCAN", "program": "The DFT code and BoltzTraP2 26.3.1", "known_error": "In our tests on 28 metals, its plasma frequencies missed the measured ones by 13% in the median and were mostly too high, most of all in the magnets Fe and FeSn, at 1.7 and 2.6 times the measured."}, "notes": ["BoltzTraP2 interpolated the bands from 665 irreducible k-points. The sums over the Fermi surface are at 300 K, without spin–orbit coupling. The plasma frequency is Drude's, unscreened. All electrons are taken to have one mean free path λ, which isn't calculated. Correlations that make electrons heavier are left out."], "caution": "The crystal's structure or ground state is in some doubt; see the notes after the results.", "values": {"plasma_frequency_eV": 7.71, "rms_fermi_velocity_1e5_m_per_s": 9.38, "resistivity_times_mean_free_path_1e-16_ohm_m2": 8.04, "lowest_plasma_frequency_eV": 6.85, "highest_plasma_frequency_eV": 8.16, "resistivity_times_mean_free_path_along_best_axis_1e-16_ohm_m2": 7.11, "resistivity_times_mean_free_path_along_worst_axis_1e-16_ohm_m2": 10.0}, "structure": {"cell": {"a": 2.615, "b": 3.599, "c": 4.999}, "sites": [["Cu", "1a", 0, 0, 0], ["Cu", "2t", 0.5, 0.5, 0.2511], ["Si", "1c", 0, 0, 0.5]], "relaxed_in": "r²SCAN", "starting_structure": "a calculated one from the Alexandria database"}, "ground_state": {"method": "r²SCAN", "program": "dft", "energy_above_hull_meV_per_atom": 93, "magnetic_order": "none"}, "notes_on_the_results": {"notes": ["The plasma frequency is 8.16 eV along a, 8.05 along b and 6.85 along c, with a root mean square of 7.71. On their own k-mesh, these sums have 0.30 states per eV and atom at the Fermi level.", "The resistivity times λ is 7.11 × 10⁻¹⁶ Ω m² along a, 7.52 along b and 10.0 along c, with a harmonic mean of 8.04.", "The remaining notes are on the crystal's structure and ground state.", "Another structure of this formula, one built by analogy in space group Pmmn, lies 81 meV per atom below the crystal."]}, "run_times": {"this_property": ["r²SCAN single point with band energies, 3 runs (4 atoms, 880 k-points): from 9 s (bands at 260 k-points) to 12 s (bands at 665 k-points) on 4 vCPUs (AMD EPYC), summing to 32 s.", "BoltzTraP2, band interpolation and Boltzmann transport, 2 runs (4 atoms, 4 bands): 7 s (260 irreducible k-points) and 7 s (665 irreducible k-points) on 4 vCPUs (AMD EPYC).", "Together these used 3.1 vCPU-minutes."]}}